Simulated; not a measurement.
{"formula": "GaP", "space_group": "F-43m", "property": "relaxed structure and ground state", "method": {"name": "LDA", "program": "dft", "in_general": "The crystal is relaxed with density functional theory in a plane-wave PAW code, using LDA, the local density approximation, with spin. DFT starts from a learned potential's guess (PET-MAD or PET-OMat) where that lies near the starting structure, and from the starting structure too where the guess goes far. A few collinear magnetic orders are tried wherever a moment survives, and the relaxation keeps the starting symmetry unless such an order lowers it. All this is at 0 K, for perfectly ordered crystals, without zero-point energy, spin–orbit coupling, a Hubbard U or long-range dispersion forces.", "caveats": ["Its PAW files were made for PBE, and in tests two programs' LDA formation energies typically differed by 0.01 eV per atom, and by 0.02 in oxides."]}, "values": {"volume_Å3_per_atom": 19.59, "density_g_per_cm3": 4.27, "formation_energy_eV_per_atom": -0.415, "band_gap_eV": 1.38, "least_direct_gap_eV": 1.88, "magnetic_order": "none"}, "structure": {"cell": {"a": 5.391}, "sites": [["Ga", "4a", 0, 0, 0], ["P", "4c", 0.25, 0.25, 0.25]], "relaxed_in": "LDA", "starting_structure": "a measured one from the Crystallography Open Database", "before_relaxation": {"space_group": "F-43m", "cell": {"a": 5.45}, "sites": [["Ga", "4a", 0, 0, 0], ["P", "4c", 0.25, 0.25, 0.25]]}}, "measured": ["Measured at an unlisted temperature: a = 5.450 Å (Wyckoff, Crystal Structures, volume 1, 1963; COD 9008846). The relaxed volume is 3.2% smaller."], "notes_on_the_results": {"notes": ["Relaxed GaP: space group F-43m, 2 atoms in the primitive cell, 19.59 Å³ per atom, 4.27 g/cm³", "Neighbours: Ga has 4 P at 2.33 Å [GaP₄ tetrahedron]. P has 4 Ga at 2.33 Å. The shortest Ga–Ga distance is 3.81 Å.", "Formation energy: −0.415 eV per atom, from α-Ga (space group Cmce) and black P (space group Cmce; measured enthalpies start from red P or else from white P, which lies higher).", "Magnetism: no moments survive from a start with parallel spins.", "Band gap (LDA): 1.38 eV, indirect, from Γ to a point near k = (0.85, 0, 0). The least direct gap is 1.88 eV, at Γ. Here k is in the reciprocal axes of the conventional cell."]}, "run_times": {"this_calculation": ["LDA single point, 2 runs (2 atoms): 1 s (6×6×6 k-mesh, spin-polarised) and 1 s (1,024 k-points) on 4 vCPUs (Intel Xeon).", "LDA relaxation (2 atoms, 6×6×6 k-mesh, 4 steps): 2 s on 4 vCPUs (Intel Xeon).", "LDA single point with band energies, 3 runs (2 atoms, 6×6×6 k-mesh): from 1 s (bands at 68 k-points) to 1 s (bands at 6 k-points) on 4 vCPUs (Intel Xeon), summing to 3 s.", "Together these used 28 vCPU-seconds."]}}